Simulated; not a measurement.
{"formula": "Ti3Mn2Ga3", "space_group": "P-62m", "property": "electric field gradients and quadrupole couplings", "method": {"name": "r²SCAN", "program": "dft", "known_error": "In our tests on 74 crystals, none a known magnet or with a U, 83 quadrupole couplings lay typically 10% from the measured ones, but small ones can be far off, and in four salts with nearly degenerate d orbitals Fe's Mössbauer splittings were mostly 1.6 to 3 times too large."}, "notes": ["The gradients are for atoms at rest. Vzz is the tensor's principal value of largest size. A coupling is the size of eQVzz/h, for the isotope's tabulated quadrupole moment Q (Stone, IAEA, INDC(NDS)-0833, 2021).", "The gradients are those of the magnetic state, whose order, uneven filling of the orbitals or slight distortion can give a site a gradient or an asymmetry that the structure's symmetry forbids. Where it makes a site's atoms differ, the largest is given. An NQR line leaves out the hyperfine field of that order, which would split it.", "The remaining notes are on the crystal's structure and ground state.", "r²SCAN can give a metal moments that are too large, or that the real one lacks, and can choose the wrong order."], "caution": "Some of these results are doubtful; see the notes after them.", "structure": {"cell": {"a": 6.702, "c": 3.171}, "sites": [["Ti", "3f", 0.4117, 0, 0], ["Mn", "2d", "1/3", "2/3", 0.5], ["Ga", "3g", 0.7623, 0, 0.5]], "relaxed_in": "r²SCAN", "starting_structure": "a calculated one from the Alexandria database"}, "values": {"sites": {"Ti": {"Vzz_1e21_V_per_m2": 4.29, "asymmetry": 0.05, "isotope": "49Ti", "quadrupole_coupling_size_MHz": 25.6, "highest_NQR_line_MHz": 5.5}, "Mn": {"Vzz_1e21_V_per_m2": 1.33, "asymmetry": 0.0, "isotope": "55Mn", "quadrupole_coupling_size_MHz": 10.6, "highest_NQR_line_MHz": 3.18}, "Ga": {"Vzz_1e21_V_per_m2": -7.28, "asymmetry": 0.68, "Vzz_axis": "at right angles to c", "isotope": "69Ga", "quadrupole_coupling_size_MHz": 30.1, "highest_NQR_line_MHz": 16.2}}}, "ground_state": {"method": "r²SCAN", "program": "dft", "energy_above_hull_meV_per_atom": 109, "magnetic_order": "ferrimagnetic"}, "notes_on_the_results": {"notes": ["By Löwdin's projections, Ga's p orbital along the axis of Vzz holds 0.98 electrons, and the two across it 0.78 each on average. These counts move charge from anions to cations, so they compare only between sites with like neighbours, and to about 0.03 electron. In our tests an imbalance of under 0.2 electron followed the gradient poorly.", "At Ti and Mn, a coarser mesh of k-points may change the gradient by up to a quarter, or by 0.04 × 10²¹ V/m² where it is small."]}, "run_times": {"this_property": ["r²SCAN single point with electric field gradients, 2 runs (8 atoms, spin-polarised): 43 s (2,000 k-points) and 2.2 min (3,744 k-points) on 16 vCPUs.", "r²SCAN single point (8 atoms, 1,024 k-points, spin-polarised): 4.2 min on 4 vCPUs (Intel Xeon).", "Together these used 63 vCPU-minutes."]}}